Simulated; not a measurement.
{"formula": "Sr2RhPtGa4", "space_group": "Amm2", "property": "relaxed structure and formation energy", "method": {"name": "r²SCAN", "program": "dft", "known_error": "On alloys and other crystals with few anions or none in our tests, it missed measured formation enthalpies by 0.05 eV per atom and volumes by 1.5% on average. Its competing phases and elements may have used any of our builds. Put on one zero, their energies agreed within 0.13 meV per atom in nine of ten, but about one magnetic run in fifty ended in another state."}, "notes": ["A learned potential took the relaxation's first steps, and DFT finished it. No distortion of lower symmetry was looked for, except any that an order of spins or orbitals brings, so the crystal may be unstable against one.", "The values with spin–orbit coupling rest on a further run, with no atom moved. All the others leave it out.", "The hull is built from a list of measured and predicted phases of these elements, in the same method. Most of those were relaxed by a learned potential and then loosely by DFT, which in a few left the potential's cell as it was.", "In our tests the cohesive energies of 22 transition metals missed by 0.4 eV per atom on average, and a compound carries its elements' errors in proportion.", "The states at the Fermi level are averaged over about 0.1 eV.", "A label such as Sr1 counts that element's sites, in the structure's order.", "The formation energy is relative to fcc Sr (ferromagnetic in r²SCAN, unlike the real metal; the moments lower that metal by about 8 meV per Sr atom), fcc Rh, fcc Pt and α-Ga.", "Our list of phases has no other structure of this formula, so none was compared."], "values": {"formation_energy_eV_per_atom": -0.729, "energy_above_hull_meV_per_atom": 41, "cohesive_energy_eV_per_atom": 3.99, "band_gap_eV": 0.0, "states_at_fermi_level_per_eV_per_atom": 0.46, "unenhanced_sommerfeld_coefficient_mJ_per_K2_per_mol_of_atoms": 1.07, "density_g_per_cm3": 7.26, "volume_Å3_per_atom": 21.52, "magnetic_order": "none", "formation_energy_with_spin_orbit_eV_per_atom": -0.723, "band_gap_with_spin_orbit_eV": 0.0, "states_at_fermi_level_with_spin_orbit_per_eV_per_atom": 0.45, "dimensions_of_bonding": 3, "is_polar": true, "nearest_neighbours_Å": {"Rh–Ga": 2.55, "Pt–Ga": 2.59, "Sr–Rh": 3.02, "Sr–Pt": 3.06}, "neighbours": {"Sr1": "3 Rh (1 at 3.02 and 2 at 3.32 Å), 10 Ga (4 at 3.34, 2 at 3.37 and 4 at 3.56 Å) and 2 Sr at 3.87 Å", "Sr2": "3 Pt (1 at 3.06 and 2 at 3.28 Å), 10 Ga (6 at 3.38 and 4 at 3.60 Å) and 2 Sr at 3.87 Å", "Rh": "6 Ga at 2.55 Å and 3 Sr (1 at 3.02 and 2 at 3.32 Å)", "Pt": "6 Ga (4 at 2.59 and 2 at 2.60 Å) and 3 Sr (1 at 3.06 and 2 at 3.28 Å)", "Ga1": "2 Rh at 2.55 Å, 1 Pt at 2.60 Å, 3 Ga (1 at 2.77 and 2 at 2.83 Å) and 5 Sr (1 at 3.37, 2 at 3.38 and 2 at 3.56 Å)", "Ga2": "1 Rh at 2.55 Å, 2 Pt at 2.59 Å, 3 Ga (2 at 2.83 and 1 at 2.91 Å) and 5 Sr (2 at 3.34, 1 at 3.38 and 2 at 3.60 Å)"}, "lowest_mixture_of_other_formulas": [{"formula": "SrPtGa2", "space_group": "Cmcm", "share_of_atoms": 0.5, "formation_energy_eV_per_atom": -0.835, "structure_is_by_analogy": true}, {"formula": "SrRh2Ga2", "space_group": "Fddd", "share_of_atoms": 0.312, "formation_energy_eV_per_atom": -0.768, "structure_is_from": "the Materials Project"}, {"formula": "SrGa2", "space_group": "P6/mmm", "share_of_atoms": 0.188, "formation_energy_eV_per_atom": -0.602, "structure_is_from": "the Materials Project"}], "energy_above_that_mixture_meV_per_atom": 41}, "structure": {"cell": {"a": 7.371, "b": 4.173, "c": 11.193}, "sites": [["Sr", "2a", 0, 0, 0], ["Sr", "2b", 0.5, 0, 0.1067], ["Rh", "2a", 0, 0, 0.2696], ["Pt", "2b", 0.5, 0, 0.8334], ["Ga", "4c", 0.1881, 0, 0.7254], ["Ga", "4c", 0.3029, 0, 0.3793]], "relaxed_in": "r²SCAN", "before_relaxation": {"source": "a calculated one from the Open Quantum Materials Database", "space_group": "Amm2", "cell": {"a": 7.44, "b": 4.202, "c": 11.18}, "sites": [["Sr", "2a", 0, 0, 0], ["Sr", "2b", 0.5, 0, 0.1112], ["Rh", "2a", 0, 0, 0.2718], ["Pt", "2b", 0.5, 0, 0.8361], ["Ga", "4c", 0.1892, 0, 0.7236], ["Ga", "4c", 0.3023, 0, 0.3857]]}}, "notes_on_the_results": {"notes": ["No moments survive from a start with parallel spins."]}, "run_times": {"relaxation_and_ground_state": ["The learned potential PET-MAD, first guess at the structure, which DFT may not use (8 atoms): 10 s on 4 vCPUs (AMD EPYC).", "r²SCAN single point, 4 runs (8 atoms): from 13 s (48 k-points, spin-polarised) to 31 s (540 k-points) on 4 vCPUs (AMD EPYC), summing to 88 s.", "r²SCAN relaxation, 2 runs (8 atoms): 14 s (240 k-points, 5 steps) and 20 s (540 k-points, 6 steps) on 16 vCPUs (AMD EPYC).", "r²SCAN single point with band energies (8 atoms, 300 k-points, bands at 244 k-points): 18 s on 16 vCPUs (AMD EPYC).", "r²SCAN single point with density of states (8 atoms, 108 k-points, 864-point k-mesh for the density of states): 33 s on 4 vCPUs (AMD EPYC).", "r²SCAN+SOC single point with density of states (8 atoms, 108 k-points, 864-point k-mesh for the density of states): 32 s on 16 vCPUs (AMD EPYC).", "Together these used 31 vCPU-minutes."]}}